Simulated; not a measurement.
{"series": "Capture at the (-2/-3) level of C_O in α-quartz SiO₂, alone and with a neighbouring defect", "what_changes": "the neighbour", "about": "These values are gathered from the members' own records, and the series may have further members that aren't given here. A pair of members is compared in the methods that have both. The methods disagree on it if two put it in opposite orders, each by more than any stated margin, and it's otherwise too close to tell if one is within that margin. Signs are counted likewise. A percentage is null where the mean size is within the margin. Agreement between methods doesn't show that they're right.", "quantities": [{"quantity": "the level above the valence band, in eV", "methods_and_checks": ["DFT, in supercells of 120 to 224 sites, with the screened hybrid HSE06, r²SCAN with 1/ε∞ of exact exchange (DD-r²SCAN), the middle-range hybrid HISS and plain r²SCAN. Each has its own band edges and its own curves, along the line between the two charges' minima. A small v is a vacancy. HSE06's levels passed their lab check, missing 55 measured ones, mostly in Si, Ge and GaN, by 0.13 eV on average (10% of the gap), while HISS's and r²SCAN's failed it. HSE06's differences within a host missed by 0.14 eV, nearly their own mean size, its only three in oxides were about 0.4 eV too shallow, and no gate oxide or silicon nitride was checked."], "members": [{"member": "C_O–N_O", "note": "-2 is never the stable charge. Its own record has further notes.", "HSE06": 6.2, "DD-r²SCAN": 8.25, "HISS": 7.11, "r²SCAN": 5.36}, {"member": "C_O–Mg_Si", "note": "Its own record has further notes.", "HSE06": 6.42, "DD-r²SCAN": 8.51, "HISS": 7.37, "r²SCAN": 5.49}, {"member": "C_O–Ga_Si", "note": "Its own record has further notes.", "HSE06": 6.38, "DD-r²SCAN": 8.27, "HISS": 7.22, "r²SCAN": 5.49}], "agreement": {"margin": 0.03, "all methods": {"on_each_member's_sign": {"agree": 3, "disagree": 0}, "on_each_pair's_order": {"agree": 1, "disagree": 0, "too_close_to_tell": 2}}, "DD-r²SCAN against HSE06": {"on_each_member's_sign": {"agree": 3, "disagree": 0}, "on_each_pair's_order": {"agree": 2, "disagree": 0, "too_close_to_tell": 1}, "mean_difference": 2.01, "mean_absolute_difference_as_percent_of_the_mean_size": 31.7, "mean_absolute_difference_in_changes_between_members_as_percent_of_their_mean_size": 90.9}, "HISS against HSE06": {"on_each_member's_sign": {"agree": 3, "disagree": 0}, "on_each_pair's_order": {"agree": 3, "disagree": 0}, "mean_difference": 0.9, "mean_absolute_difference_as_percent_of_the_mean_size": 14.2, "mean_absolute_difference_in_changes_between_members_as_percent_of_their_mean_size": 50.0}, "r²SCAN against HSE06": {"on_each_member's_sign": {"agree": 3, "disagree": 0}, "on_each_pair's_order": {"agree": 2, "disagree": 0, "too_close_to_tell": 1}, "mean_difference": -0.887, "mean_absolute_difference_as_percent_of_the_mean_size": 14.0, "mean_absolute_difference_in_changes_between_members_as_percent_of_their_mean_size": 40.9}}}, {"quantity": "the mean of the two charges' relaxation energies, in eV", "methods_and_checks": ["DFT, in supercells of 120 to 224 sites, with the screened hybrid HSE06, r²SCAN with 1/ε∞ of exact exchange (DD-r²SCAN), the middle-range hybrid HISS and plain r²SCAN. Each has its own band edges and its own curves, along the line between the two charges' minima. A small v is a vacancy. These missed their lab check: 20 in HSE06, mostly in GaN, were too large by 0.17 eV on average (53% of their mean), as an offset and not a factor, though changes within a host were good to 28%."], "members": [{"member": "C_O–N_O", "note": "-2 is never the stable charge. Its own record has further notes.", "HSE06": 2.04, "DD-r²SCAN": 2.17, "HISS": 2.16, "r²SCAN": 1.94}, {"member": "C_O–Mg_Si", "note": "Its own record has further notes.", "HSE06": 2.57, "DD-r²SCAN": 2.76, "HISS": 2.75, "r²SCAN": 2.34}, {"member": "C_O–Ga_Si", "note": "Its own record has further notes.", "HSE06": 1.59, "DD-r²SCAN": 1.69, "HISS": 1.66, "r²SCAN": 1.54}], "agreement": {"margin": 0.03, "all methods": {"on_each_member's_sign": {"agree": 3, "disagree": 0}, "on_each_pair's_order": {"agree": 3, "disagree": 0}}, "DD-r²SCAN against HSE06": {"on_each_member's_sign": {"agree": 3, "disagree": 0}, "on_each_pair's_order": {"agree": 3, "disagree": 0}, "mean_difference": 0.14, "mean_absolute_difference_as_percent_of_the_mean_size": 6.8, "mean_absolute_difference_in_changes_between_members_as_percent_of_their_mean_size": 9.2}, "HISS against HSE06": {"on_each_member's_sign": {"agree": 3, "disagree": 0}, "on_each_pair's_order": {"agree": 3, "disagree": 0}, "mean_difference": 0.123, "mean_absolute_difference_as_percent_of_the_mean_size": 6.0, "mean_absolute_difference_in_changes_between_members_as_percent_of_their_mean_size": 11.2}, "r²SCAN against HSE06": {"on_each_member's_sign": {"agree": 3, "disagree": 0}, "on_each_pair's_order": {"agree": 3, "disagree": 0}, "mean_difference": -0.127, "mean_absolute_difference_as_percent_of_the_mean_size": 6.1, "mean_absolute_difference_in_changes_between_members_as_percent_of_their_mean_size": 18.4}}}, {"quantity": "the classical barrier to capturing an electron, in eV, where the level is in the gap and the curves give one under 2.5", "methods_and_checks": ["DFT, in supercells of 120 to 224 sites, with the screened hybrid HSE06, r²SCAN with 1/ε∞ of exact exchange (DD-r²SCAN), the middle-range hybrid HISS and plain r²SCAN. Each has its own band edges and its own curves, along the line between the two charges' minima. A small v is a vacancy. These missed their lab check: half of 16 in HSE06 were 0.12 to 2.3 eV where the measured activation energy is under 0.09, so a high one doesn't show that the real capture is slow."], "members": [{"member": "C_O–N_O", "note": "-2 is never the stable charge. Its own record has further notes.", "DD-r²SCAN": 0.05}, {"member": "C_O–Mg_Si", "note": "Its own record has further notes."}, {"member": "C_O–Ga_Si", "note": "Its own record has further notes.", "DD-r²SCAN": 0.0, "HISS": 0.05}]}]}